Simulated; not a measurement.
{"series": "Ions by the loss of allyl from M(allyl)Me2, in the gas", "what_changes": "the central atom, M", "about": "These values are gathered from the members' own records, and the series may have further members that aren't given here. A pair of members is compared in the methods that have both. The methods disagree on it if two put it in opposite orders, each by more than any stated margin, and it's otherwise too close to tell if one is within that margin. Signs are counted likewise. A percentage is null where the mean size is within the margin. Agreement between methods doesn't show that they're right.", "quantities": [{"quantity": "the threshold at 0 K of dissociative attachment, with the electron on what is lost, in eV", "methods_and_checks": ["A threshold is the least energy that an electron has to bring for the parts at rest, with no barrier or resonance calculated, and a negative one means that the step gives out energy. Single points in PySCF, in a triple-zeta basis with diffuse functions (quadruple zeta for CCSD(T)), on ωB97X-D3(BJ) structures, with a shared spin–orbit shift and, unless the value is vertical, zero-point energy. A member may never have been made. Each ion has the lowest form that any start reached. Other isomers weren't searched for, and may lie lower. Thresholds of attachment aren't checked against measurements."], "members": [{"member": "e⁻ + B(allyl)Me2 → BMe2 + allyl⁻", "ωB97M-V": 3.3, "PBE0-D3(BJ)": 3.15, "r²SCAN-D4": 2.98, "B2GP-PLYP-D3(BJ)": 3.21, "CCSD(T)": 3.28}, {"member": "e⁻ + Al(allyl)Me2 → AlMe2 + allyl⁻", "ωB97M-V": 2.55, "PBE0-D3(BJ)": 2.39, "r²SCAN-D4": 2.34, "B2GP-PLYP-D3(BJ)": 2.42, "CCSD(T)": 2.49}, {"member": "e⁻ + Ga(allyl)Me2 → GaMe2 + allyl⁻", "ωB97M-V": 2.07, "PBE0-D3(BJ)": 2.04, "r²SCAN-D4": 1.96, "B2GP-PLYP-D3(BJ)": 2.12, "CCSD(T)": 2.18}, {"member": "e⁻ + In(allyl)Me2 → InMe2 + allyl⁻", "ωB97M-V": 1.61, "PBE0-D3(BJ)": 1.55, "r²SCAN-D4": 1.46, "B2GP-PLYP-D3(BJ)": 1.63, "CCSD(T)": 1.67}], "agreement": {"margin": 0.05, "all methods": {"on_each_member's_sign": {"agree": 4, "disagree": 0}, "on_each_pair's_order": {"agree": 6, "disagree": 0}}, "PBE0-D3(BJ) against ωB97M-V": {"on_each_member's_sign": {"agree": 4, "disagree": 0}, "on_each_pair's_order": {"agree": 6, "disagree": 0}, "mean_difference": -0.1, "mean_absolute_difference_as_percent_of_the_mean_size": 4.2, "mean_absolute_difference_in_changes_between_members_as_percent_of_their_mean_size": 8.6}, "r²SCAN-D4 against ωB97M-V": {"on_each_member's_sign": {"agree": 4, "disagree": 0}, "on_each_pair's_order": {"agree": 6, "disagree": 0}, "mean_difference": -0.197, "mean_absolute_difference_as_percent_of_the_mean_size": 8.3, "mean_absolute_difference_in_changes_between_members_as_percent_of_their_mean_size": 12.4}, "B2GP-PLYP-D3(BJ) against ωB97M-V": {"on_each_member's_sign": {"agree": 4, "disagree": 0}, "on_each_pair's_order": {"agree": 6, "disagree": 0}, "mean_difference": -0.0375, "mean_absolute_difference_as_percent_of_the_mean_size": 3.0, "mean_absolute_difference_in_changes_between_members_as_percent_of_their_mean_size": 11.7}, "CCSD(T) against ωB97M-V": {"on_each_member's_sign": {"agree": 4, "disagree": 0}, "on_each_pair's_order": {"agree": 6, "disagree": 0}, "mean_difference": 0.0225, "mean_absolute_difference_as_percent_of_the_mean_size": 2.6, "mean_absolute_difference_in_changes_between_members_as_percent_of_their_mean_size": 10.6}}}, {"quantity": "the threshold at 0 K of dissociative ionisation, in eV", "methods_and_checks": ["A threshold is the least energy that an electron has to bring for the parts at rest, with no barrier or resonance calculated, and a negative one means that the step gives out energy. Single points in PySCF, in a triple-zeta basis with diffuse functions (quadruple zeta for CCSD(T)), on ωB97X-D3(BJ) structures, with a shared spin–orbit shift and, unless the value is vertical, zero-point energy. A member may never have been made. Each ion has the lowest form that any start reached. Other isomers weren't searched for, and may lie lower. The check that follows covers only the members that are marked as within it. On 16 measured thresholds of dissociative ionisation (of halomethanes, three hydrides and three carbonyls), ωB97M-V is off by a mean of 0.25 eV (2.1%), which passes the limit of 3% that was set beforehand, as do its trends."], "members": [{"member": "e⁻ + B(allyl)Me2 → BMe2⁺ + allyl + 2 e⁻", "ωB97M-V": 9.65, "PBE0-D3(BJ)": 9.63, "r²SCAN-D4": 9.43, "B2GP-PLYP-D3(BJ)": 9.67, "CCSD(T)": 9.82}, {"member": "e⁻ + Al(allyl)Me2 → AlMe2⁺ + allyl + 2 e⁻", "ωB97M-V": 9.03, "PBE0-D3(BJ)": 8.99, "r²SCAN-D4": 8.94, "B2GP-PLYP-D3(BJ)": 8.99, "CCSD(T)": 9.13}, {"member": "e⁻ + Ga(allyl)Me2 → GaMe2⁺ + allyl + 2 e⁻", "ωB97M-V": 8.44, "PBE0-D3(BJ)": 8.35, "r²SCAN-D4": 8.31, "B2GP-PLYP-D3(BJ)": 8.46, "CCSD(T)": 8.61}, {"member": "e⁻ + In(allyl)Me2 → InMe2⁺ + allyl + 2 e⁻", "ωB97M-V": 7.91, "PBE0-D3(BJ)": 7.76, "r²SCAN-D4": 7.69, "B2GP-PLYP-D3(BJ)": 7.88, "CCSD(T)": 7.99}], "agreement": {"margin": 0.05, "all methods": {"on_each_member's_sign": {"agree": 4, "disagree": 0}, "on_each_pair's_order": {"agree": 6, "disagree": 0}}, "PBE0-D3(BJ) against ωB97M-V": {"on_each_member's_sign": {"agree": 4, "disagree": 0}, "on_each_pair's_order": {"agree": 6, "disagree": 0}, "mean_difference": -0.075, "mean_absolute_difference_as_percent_of_the_mean_size": 0.9, "mean_absolute_difference_in_changes_between_members_as_percent_of_their_mean_size": 7.6}, "r²SCAN-D4 against ωB97M-V": {"on_each_member's_sign": {"agree": 4, "disagree": 0}, "on_each_pair's_order": {"agree": 6, "disagree": 0}, "mean_difference": -0.165, "mean_absolute_difference_as_percent_of_the_mean_size": 1.9, "mean_absolute_difference_in_changes_between_members_as_percent_of_their_mean_size": 8.3}, "B2GP-PLYP-D3(BJ) against ωB97M-V": {"on_each_member's_sign": {"agree": 4, "disagree": 0}, "on_each_pair's_order": {"agree": 6, "disagree": 0}, "mean_difference": -0.0075, "mean_absolute_difference_as_percent_of_the_mean_size": 0.3, "mean_absolute_difference_in_changes_between_members_as_percent_of_their_mean_size": 4.0}, "CCSD(T) against ωB97M-V": {"on_each_member's_sign": {"agree": 4, "disagree": 0}, "on_each_pair's_order": {"agree": 6, "disagree": 0}, "mean_difference": 0.13, "mean_absolute_difference_as_percent_of_the_mean_size": 1.5, "mean_absolute_difference_in_changes_between_members_as_percent_of_their_mean_size": 5.9}}}, {"quantity": "the threshold at 0 K of dissociative attachment, with the electron on what remains, in eV", "methods_and_checks": ["A threshold is the least energy that an electron has to bring for the parts at rest, with no barrier or resonance calculated, and a negative one means that the step gives out energy. Single points in PySCF, in a triple-zeta basis with diffuse functions (quadruple zeta for CCSD(T)), on ωB97X-D3(BJ) structures, with a shared spin–orbit shift and, unless the value is vertical, zero-point energy. A member may never have been made. Each ion has the lowest form that any start reached. Other isomers weren't searched for, and may lie lower. Thresholds of attachment aren't checked against measurements."], "members": [{"member": "e⁻ + B(allyl)Me2 → BMe2⁻ + allyl", "ωB97M-V": 3.73, "PBE0-D3(BJ)": 3.67, "r²SCAN-D4": 3.47, "B2GP-PLYP-D3(BJ)": 3.72, "CCSD(T)": 3.59}, {"member": "e⁻ + Al(allyl)Me2 → AlMe2⁻ + allyl", "ωB97M-V": 2.11, "PBE0-D3(BJ)": 2.02, "r²SCAN-D4": 1.96, "B2GP-PLYP-D3(BJ)": 2.08, "CCSD(T)": 1.97}, {"member": "e⁻ + Ga(allyl)Me2 → GaMe2⁻ + allyl", "ωB97M-V": 1.58, "PBE0-D3(BJ)": 1.55, "r²SCAN-D4": 1.42, "B2GP-PLYP-D3(BJ)": 1.66, "CCSD(T)": 1.6}, {"member": "e⁻ + In(allyl)Me2 → InMe2⁻ + allyl", "ωB97M-V": 0.86, "PBE0-D3(BJ)": 0.8, "r²SCAN-D4": 0.62, "B2GP-PLYP-D3(BJ)": 0.86, "CCSD(T)": 0.82}], "agreement": {"margin": 0.05, "all methods": {"on_each_member's_sign": {"agree": 4, "disagree": 0}, "on_each_pair's_order": {"agree": 6, "disagree": 0}}, "PBE0-D3(BJ) against ωB97M-V": {"on_each_member's_sign": {"agree": 4, "disagree": 0}, "on_each_pair's_order": {"agree": 6, "disagree": 0}, "mean_difference": -0.06, "mean_absolute_difference_as_percent_of_the_mean_size": 2.9, "mean_absolute_difference_in_changes_between_members_as_percent_of_their_mean_size": 2.0}, "r²SCAN-D4 against ωB97M-V": {"on_each_member's_sign": {"agree": 4, "disagree": 0}, "on_each_pair's_order": {"agree": 6, "disagree": 0}, "mean_difference": -0.202, "mean_absolute_difference_as_percent_of_the_mean_size": 9.8, "mean_absolute_difference_in_changes_between_members_as_percent_of_their_mean_size": 4.5}, "B2GP-PLYP-D3(BJ) against ωB97M-V": {"on_each_member's_sign": {"agree": 4, "disagree": 0}, "on_each_pair's_order": {"agree": 6, "disagree": 0}, "mean_difference": 0.01, "mean_absolute_difference_as_percent_of_the_mean_size": 1.4, "mean_absolute_difference_in_changes_between_members_as_percent_of_their_mean_size": 3.7}, "CCSD(T) against ωB97M-V": {"on_each_member's_sign": {"agree": 4, "disagree": 0}, "on_each_pair's_order": {"agree": 6, "disagree": 0}, "mean_difference": -0.075, "mean_absolute_difference_as_percent_of_the_mean_size": 4.1, "mean_absolute_difference_in_changes_between_members_as_percent_of_their_mean_size": 6.3}}}]}